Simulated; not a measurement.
{"formula": "SrBi2Ta2O9", "space_group": "Cmc2_1", "property": "point defect", "of": {"defect": "F on O's site", "site": ["O", "4a", 0, 0.2068, 0.4828]}, "method": {"name": "HSE06 supercell at one k-point, with the atoms relaxed from where r²SCAN left them after a search in PBEsol, and corrected for its size, with r²SCAN's changes of energy in a larger supercell of 252 atoms", "program": "VASP 6.6.1, with our DFT code for the band gap and the permittivities, and pydefect 0.10.1 for the correction", "known_error": "Twenty donors' levels were 0.13 eV from measured ones on average, but the eight deeper than 0.1 eV were 0.3 off and the worst 1.2; those tests had no larger supercell and no relaxation in the hybrid."}, "notes": ["An element's sites are numbered in the order in which the structure lists them."], "caution": "Some of these results are doubtful; see the notes after them.", "values": {"stable_charges": null, "transition_levels": null}, "structure": {"cell": {"a": 25.136, "b": 5.553, "c": 5.558}, "sites": [["Sr", "4a", 0, 0.2479, 0], ["Bi", "8b", 0.1999, 0.2819, 0.0865], ["Ta", "8b", 0.0833, 0.2521, 0.4971], ["O", "4a", 0, 0.2068, 0.4828], ["O", "8b", 0.0675, 0.491, 0.7453], ["O", "8b", 0.0836, 0.0132, 0.2252], ["O", "8b", 0.1567, 0.317, 0.4772], ["O", "8b", 0.2502, 0.0203, 0.2954]], "relaxed_in": "r²SCAN", "starting_structure": "a measured one from the Crystallography Open Database"}, "ground_state": {"method": "r²SCAN", "program": "our DFT code", "energy_above_hull_meV_per_atom": 0, "magnetic_order": "none"}, "notes_on_the_results": {"notes": ["Charges from +1 to −1 were calculated, in a supercell of 112 atoms whose images lie 11.1 Å apart. There, at one mean-value k-point, away from Γ, VASP relaxed 27 defect structures with PBEsol, and then, with r²SCAN, the best at each charge that the defect held. A relaxation stops, often at its first step in the second functional, once it is predicted to gain under 4 meV more in the first or 8 meV in the second, and that gain is counted. One that runs out of steps may have up to 50 meV left. The size correction (after Kumagai and Oba) uses a static permittivity of 66 to 86 by axis. Each of three sites of O had its own search through the charges. The numbers here are for the site O1, on which the defect costs least in r²SCAN, to within 0.05 eV, at a charge of +1. Of the five sites that O has, only three were calculated.", "VASP then relaxed the perfect cell and two of the defect's structures in HSE06, on the same lattice. The perfect cell's atoms moved by up to 0.05 Å, which gained 0.14 eV, and the defect's structures were given the same moves beforehand. The valence-band top is the perfect cell's highest level, moved by r²SCAN's step from its k-point to the true top. The gap of 3.77 eV is HSE06's by our DFT code on r²SCAN's structure, plus the 0.02 eV by which relaxing widened it at the cell's k-point. These values leave out spin–orbit coupling, which narrows the ground state's gap by 0.02 eV.", "With r²SCAN, VASP also relaxed the states that are stable or nearly so in a larger supercell, of 252 atoms whose images lie 15.1 Å apart, and corrected them likewise. That changed their energies by 0.00 eV at +1. HSE06 wasn't run in that cell, and its energies at those charges are given the same changes.", "Its levels in HSE06 aren't settled, since not every run finished soundly.", "Counting from the valence-band top, the study from r²SCAN's energies, in HSE06's gap of 3.75 eV on r²SCAN's structure, has (+1/0) shallow, under 0.01 eV from the conduction-band bottom by a hydrogen-like model.", "These further numbers aren't settled. HSE06 has only a state at a charge of +1, and so no level.", "The remaining notes are on the crystal's structure and ground state.", "Without spin–orbit coupling, a wide gap in r²SCAN of an oxide of Bi is typically within about 10% of the measured edge of absorption."]}, "run_times": {"this_property": ["Our DFT code, r²SCAN single point (28 atoms, 36 k-points): 13 s on 4 vCPUs (AMD EPYC).", "Our DFT code, HSE06 single point with band energies (28 atoms, 36 k-points, bands at 3 k-points): 3.7 min on 16 vCPUs (AMD EPYC).", "Our DFT code, r²SCAN single point with band energies (28 atoms, 72 k-points, bands at 4 k-points): 10 s on 16 vCPUs (AMD EPYC).", "Our DFT code, r²SCAN DFPT Γ-point phonons, permittivity and Born charges with their ground state (28 atoms, 48 k-points, further k-points of its own for the field's response): 2.9 min on 16 vCPUs (AMD EPYC).", "pydefect, finite-size charge corrections, 29 runs: 2 to 5 s each on 4 vCPUs, summing to 67 s.", "Its runs, timed or not, include those on the perfect crystal, and the semilocal search for the defect's structures."]}}